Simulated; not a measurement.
{"formula": "Ge4SeS3", "space_group": "P-1", "property": "a dopant's or impurity's charge states, levels and formation energy", "of": {"defect": "Li on Ge's site", "site": ["Ge", "2i", 0.3783, 0.2491, 0.8775]}, "series": ["Guests on Ge's site in Ge4SeS3 (P-1)", "Li on Ge's site in different crystals"], "results": {"r²SCAN+rVV10": {"method": {"name": "r²SCAN+rVV10 supercell at one k-point, searched from several starting structures in PBEsol, corrected for its size, and set against HSE06's band edges, with the energies of the states that are stable or nearly so from a larger supercell of 144 atoms at four k-points", "program": "VASP 6.6.1 for the supercells and the alignment of the band edges, and our DFT code for the host's permittivities, gap in HSE06 and competing phases, with our own scripts for the search, the relaxations and the size correction", "known_error": "As it's run here, 23 levels of single acceptors were 0.20 eV from measured ones on average, or 48% of their mean depth, and mostly too deep. It gave no value for 1 more, which may be the harder ones. The tests of the method as it's run here weren't blind: the calculation, and our rules for which values count, were refined after results on those cases had been seen, though nothing was fitted to them. With earlier builds and no larger supercell, a blind test missed our pass mark on 15 acceptors, whose depths were 0.20 eV from measured ones on average (75% of the mean depth), and mostly too large. Formation energies were checked only for 8 interstitial 3d metals in Si, and were 0.43 eV (16%) from measured ones on average, and mostly too low.", "formation_energies": "They are VASP's, all raised by 0.01 eV, which is our DFT code's difference from it on single points at a charge of −1, each with its own elements. That is because VASP's PAW files here are lighter."}, "values": {"host_band_gap_in_HSE06_eV": 1.62, "stable_charges": [0, -1], "transition_levels": [{"charges": "0/-1", "rests_on": "a hydrogen-like model with r²SCAN's band mass", "above_valence_band_eV": 0.04, "below_conduction_band_eV": 1.57, "kind": "shallow acceptor"}], "formation_energy_with_fermi_level_at_valence_band_top_eV": {"0": 0.95, "-1": 0.99}, "formation_energy_with_fermi_level_in_mid_gap_eV": 0.18, "growth_for_these_energies": {"favours_the_defect": "most", "chemical_potentials_from_elements_at_0_K_eV": {"Li": -2.18, "Ge": 0.0}, "in_equilibrium_with": ["the phases into which the crystal would decompose, in its place", "elemental Ge", "solid GeS₂ from the Materials Project", "solid Li₂GeS₃ (structure by analogy)"]}}, "bader_charges": {"method": "Bader's partition of r²SCAN+rVV10's density in our DFT code, on VASP's structures and spins, in units of e. They are usually much smaller than formal charges.", "by_the_cell's_charge": {"−1": {"guest": 0.89, "atom_that_it_replaces": 0.86, "nearest_neighbours": [{"element": "S", "count": 3, "mean_charge": -1.0, "in_the_perfect_crystal": -0.86}]}}}, "second_code": {"method": "Our DFT code repeated the stable states in r²SCAN+rVV10 as single points on VASP's structures and spins, with its own PAW files and its own energies of the elements. It then searched each for a lower electronic state, with the spin free and the atoms held. The structures, the band edges, any change in a larger supercell and any hydrogen-like estimate are taken from the first calculation, so those aren't checked.", "formation_energy_from_the_elements_in_mid_gap": {"VASP_eV": -2.01, "dft_eV": -2.0, "difference_as_percent": 0.5}, "search_by_charge": {"−1": "It found no state more than 0.05 eV lower."}}}, "HSE06": {"method": {"name": "HSE06 supercell at one k-point, with the atoms relaxed from where r²SCAN+rVV10 left them after a search in PBEsol, and corrected for its size, with r²SCAN+rVV10's changes of energy in a larger supercell of 144 atoms at four k-points", "program": "Our DFT code, after the semilocal runs in VASP 6.6.1, with our own scripts for the search, the relaxations and the size correction", "known_error": "As it's run here, 22 levels of single acceptors were 0.12 eV from measured ones on average, or 29% of their mean depth. It gave no value for 2 more, which may be the harder ones. The tests of the method as it's run here weren't blind: the calculation, and our rules for which values count, were refined after results on those cases had been seen, though nothing was fitted to them."}, "values": {"host_band_gap_eV": 1.64, "stable_charges": [0, -1], "transition_levels": [{"charges": "0/-1", "rests_on": "a hydrogen-like model with r²SCAN's band mass", "above_valence_band_eV": 0.04, "below_conduction_band_eV": 1.59, "kind": "shallow acceptor"}]}}, "DD-RSH-CAM": {"method": {"name": "DD-RSH-CAM supercell at one k-point, with the atoms relaxed from where r²SCAN+rVV10 left them after a search in PBEsol, and corrected for its size, with r²SCAN+rVV10's changes of energy in a larger supercell of 144 atoms at four k-points", "program": "Our DFT code, after the semilocal runs in VASP 6.6.1, with our own scripts for the search, the relaxations and the size correction", "known_error": "As it's run here, 20 levels of single acceptors were 0.53 eV from measured ones on average, or 122% of their mean depth, and mostly too deep. We count that as a miss. It gave no value for 4 more, which may be the harder ones. The tests of the method as it's run here weren't blind: the calculation, and our rules for which values count, were refined after results on those cases had been seen, though nothing was fitted to them."}, "values": {"host_band_gap_eV": 1.57, "stable_charges": [0, -1], "transition_levels": [{"charges": "0/-1", "rests_on": "a hydrogen-like model with r²SCAN's band mass", "above_valence_band_eV": 0.04, "below_conduction_band_eV": 1.53, "kind": "shallow acceptor"}]}}}, "agreement": "The functionals r²SCAN+rVV10, HSE06 and DD-RSH-CAM agree that this defect can turn negative (an acceptor level), and that it is stable at a charge of 0 and −1. A level counts here however deep it is, and needn't dope the crystal. The one level that can be compared is (0/−1): r²SCAN+rVV10, HSE06 and DD-RSH-CAM make it shallow by the same hydrogen-like model, and differ by 1% of the gap. These results aren't independent: the hybrids start from r²SCAN+rVV10's structures and spins, or from each other's, and try no other charge, and r²SCAN+rVV10 takes HSE06's band edges.", "formation_energy_from_the_elements_in_mid_gap": {"about": "The guest comes from its element at 0 K, and any atom that it replaces returns to its own, so no compound limits their chemical potentials. The Fermi level is in the middle of HSE06's gap, and each method has its own lowest charge there. The elements have r²SCAN's structures and magnetic orders in each method, but for weak moments and moves worth under 0.05 eV, and any change that r²SCAN found in a larger supercell is added in each. Unless it's noted otherwise, the r²SCAN and rev-vdW-DF2 values are VASP's, shifted by our DFT code's difference from it on single points in r²SCAN. The HSE06 value comes from the same code and supercells as its levels, with no dispersion forces. The rev-vdW-DF2 value comes from single points in VASP on r²SCAN's structures and spins, at each charge within 0.5 eV of the lowest in r²SCAN. HSE06's and rev-vdW-DF2's formation energies haven't been checked against measurements.", "r²SCAN+rVV10": {"program": "VASP, shifted towards our DFT code", "charge": -1, "energy_eV": -2.0}, "HSE06": {"program": "our DFT code", "charge": -1, "energy_eV": -1.98, "by_charge_with_fermi_level_at_valence_band_top_eV": {"−1": -1.16}}, "rev-vdW-DF2": {"program": "VASP, shifted towards our DFT code", "charge": -1, "energy_eV": -1.58}, "agreement": {"on_the_sign": "they agree", "spread_eV": 0.42, "spread_as_percent_of_the_mean_size": 23}}, "explaining_quantities": {"about": "These are for the first supercell, and the charges that came out stable, except those whose energy is only an estimate. Each functional relaxes from the last one's structure, and stops once it's predicted to gain under 8 meV more (16 in r²SCAN, after its first step), so distances may be a few hundredths of an Å off its own minimum, or still the last one's. One k-point can split bonds that should be equal, by as much as 6% for a soft centre in a narrow gap, and so a splitting of that size doesn't show a real distortion. A guest's move off its site may be false too. Orbitals are Kohn–Sham ones at the supercell's one k-point, which misses the band edges, and count from that functional's own valence-band top with no correction for the cell's charge, so they aren't transition levels. The nearest atoms needn't all be bonded.", "host_band_edges_on_r²SCAN+rVV10's_structure_with_the_mean_potentials_aligned": {"r²SCAN+rVV10": {"valence_band_top_eV": 0.0, "conduction_band_bottom_eV": 1.24}, "HSE06": {"valence_band_top_eV": -0.19, "conduction_band_bottom_eV": 1.43}}, "host_static_permittivity_in_r²SCAN_principal_values": [16.8, 17.2, 20.9], "r²SCAN+rVV10": {"moments_and_shares": "within VASP's atomic spheres", "nearest_atoms_of_the_replaced_atom_Å": {"S": [2.44, 2.44, 2.45]}, "by_charge": {"-1": {"nearest_atoms_Å": {"S": [2.41, 2.41, 2.42]}, "guest_off_its_site_Å": 0.28, "largest_move_of_a_host_atom_Å": 0.15, "the_cell's_moment_μB": 0, "highest_filled_orbital": {"eV": -0.19, "percent_on_the_guest": 0}, "lowest_empty_orbital": {"eV": 1.37, "percent_on_the_guest": 0}}}}, "HSE06": {"moments_and_shares": "Hirshfeld's and Voronoi's, in our DFT code", "nearest_atoms_of_the_replaced_atom_Å": {"S": [2.43, 2.44, 2.44]}, "by_charge": {"-1": {"nearest_atoms_Å": {"S": [2.4, 2.4, 2.41]}, "guest_off_its_site_Å": 0.29, "largest_move_of_a_host_atom_Å": 0.15, "the_cell's_moment_μB": 0, "highest_filled_orbital": {"eV": -0.2, "percent_on_the_guest": 0}, "lowest_empty_orbital": {"eV": 1.77, "percent_on_the_guest": 1}}}}, "DD-RSH-CAM": {"moments_and_shares": "Hirshfeld's and Voronoi's, in our DFT code", "nearest_atoms_of_the_replaced_atom_Å": {"S": [2.44, 2.44, 2.45]}, "by_charge": {"-1": {"nearest_atoms_Å": {"S": [2.4, 2.4, 2.41]}, "guest_off_its_site_Å": 0.3, "largest_move_of_a_host_atom_Å": 0.15, "the_cell's_moment_μB": 0, "highest_filled_orbital": {"eV": -0.19, "percent_on_the_guest": 0}, "lowest_empty_orbital": {"eV": 1.72, "percent_on_the_guest": 1}}}}}, "structure": {"host": {"relaxed_in": "r²SCAN+rVV10", "relaxed_by": "our DFT code", "cell": {"a": 5.773, "b": 5.773, "c": 11.269, "alpha": 101.96, "beta": 101.63, "gamma": 101.46}, "sites": [["Ge", "2i", 0.1141, 0.2519, 0.1172], ["Ge", "2i", 0.2436, 0.6238, 0.6297], ["Ge", "2i", 0.2426, 0.8629, 0.371], ["Ge", "2i", 0.3783, 0.2491, 0.8775], ["Se", "2i", 0.299, 0.2985, 0.3499], ["S", "2i", 0.1939, 0.2135, 0.657], ["S", "2i", 0.2077, 0.6946, 0.1495], ["S", "2i", 0.2966, 0.8087, 0.8512]], "starting_structure": "an ordered model of a disordered alloy, made by putting other elements into a structure from the Materials Project or the Crystallography Open Database and relaxing it with the learned potential PET-OMat"}, "defect_in_r²SCAN+rVV10": {"supercell_vectors_Å": [[2.353, -11.303, 0.0], [-11.546, -0.059, -0.001], [-3.515, 2.827, -10.665]], "the_16_nearest_atoms_from_the_guest_by_charge_Å": {"-1": [["S", 2.34, 0.57, -0.01], ["S", -0.04, -2.41, -0.01], ["S", -0.7, 0.54, -2.25], ["S", 1.13, -0.97, 3.04], ["S", -1.19, 3.3, -0.13], ["S", -3.49, 0.5, -0.16], ["Ge", -2.23, -0.57, 2.74], ["Ge", 2.71, 0.24, -2.34], ["Ge", 0.1, 2.25, 2.82], ["Ge", 0.32, -2.73, -2.34], ["Ge", -2.35, -2.76, 0.26], ["Ge", 2.23, 2.92, 0.26], ["Ge", -0.81, 2.88, -2.53], ["Ge", -3.01, 0.16, -2.54], ["Se", 2.85, -2.31, -2.23], ["Ge", 3.35, -2.69, 0.23]]}}}, "notes": {"on all the methods": ["Charges from +1 to −1 were calculated, in a supercell of 64 atoms whose images lie 11.5 Å apart. There, at one mean-value k-point, away from Γ, VASP relaxed 42 defect structures with PBEsol, and then, with r²SCAN+rVV10, the best at each charge that the defect held. A relaxation stops, often at its first step in the second functional, once it is predicted to gain under 4 meV more in the first or 8 meV in the second (16 after its first step), and that gain is counted. One that runs out of steps may have up to 50 meV left. The size correction (after Kumagai and Oba) uses a static permittivity of 17 to 21 by axis. Of the structures in PBEsol, 4 began from random distortions on the reported site, at a charge of −1. Where PBEsol left other forms near the best there, the lowest few were relaxed in r²SCAN+rVV10 too. Last, one in PBEsol began from the best structure of a nearby charge. That stage found no clearly lower state that is counted. Each of three sites of Ge had its own search through the charges. The numbers here are for the site Ge4, on which the defect costs least in r²SCAN+rVV10, to within 0.05 eV, at a charge of −1. Of the four sites that Ge has, only three were calculated.", "The levels on the other sites are only for information, and are from r²SCAN+rVV10's energies in the first supercell, counted from HSE06's valence-band top. On Ge3 it costs 0.09 eV more in mid-gap, and has (0/−1) shallow, about 0.043 eV from the valence-band top by a hydrogen-like model. On Ge1 it costs 0.09 eV more in mid-gap, and has (0/−1) shallow, about 0.043 eV from the valence-band top by a hydrogen-like model.", "Only the nearest neighbours are listed, so longer bonds may be left out.", "An element's sites are numbered in the order in which the structure lists them.", "Every value leaves out spin–orbit coupling, which in r²SCAN+rVV10 hardly changes the host's gap.", "The host was relaxed with its symmetry kept. On a coarser k-mesh that both codes took, VASP's gap with the supercell's PAW files differs from our DFT code's in HSE06 by +0.005 eV (+0.3%), and in DD-RSH-CAM by +0.045 eV (+2.9%). The conduction-band bottom is set by our DFT code's gap, so depths below it from VASP's cells would change by as much against VASP's own.", "DD-RSH-CAM's share of exact exchange comes from the electronic permittivity in r²SCAN, and wasn't made self-consistent. Fitted to the screening in the random-phase approximation on r²SCAN's bands, its inverse range is 1.26 Å⁻¹.", "The search can still miss a lower structure. In 91 settled defects of a random sample, twelve further random starting structures at each charge that they held lowered the least energy at some Fermi level by over 0.1 eV in 11, in r²SCAN's first supercell. The median of those falls was 0.4 eV (17% of the gap), and the largest 1.9 eV. Counting unstable charges too, 27 of 424 states fell by over 0.1 eV. This record's values include no such further random structures.", "To scale any error here, 0.1 eV is 6.2% of this crystal's gap in HSE06. The tests and other runs of ours that the methods' notes cite mostly used earlier builds of the programs."], "on r²SCAN+rVV10": ["Aligned by the mean electrostatic potential, HSE06's valence-band top lies 0.19 eV below r²SCAN+rVV10's, and its conduction-band bottom 0.19 eV above r²SCAN+rVV10's, whose gap is 1.24 eV with the supercell's settings. Unless it is said below, a deep level stays put while those edges move, so its depth changes by that edge's shift.", "With r²SCAN+rVV10, VASP also relaxed the states that are stable or nearly so in a larger supercell, of 144 atoms whose images lie 15.3 Å apart, and corrected them likewise. That changed their energies by +0.01 eV at −1. In that cell they and the perfect crystal were last relaxed with four k-points in place of one, which by itself changed their energies by up to 0.02 eV. The results include those changes, while the structures are the first cell's. Any other charge takes the change of the nearest one that was repeated. Counting from the valence-band top, the first cell alone gave (0/−1) shallow, about 0.043 eV from the valence-band top by a hydrogen-like model.", "The level (0/−1) is shallow: no deeper state of its hole was found by a search that began in PBEsol, and a hydrogen-like model with a calculated band mass of 1.1 free-electron masses binds it by roughly 0.043 eV.", "At a charge of −1, it has 3 S at 2.41 Å, where Ge had 3 S at 2.44 Å, and lies 0.3 Å off the site.", "These energies put the crystal 27 meV per atom above its competing phases of other formulas, which is within the functional's error, so it is taken as level with them, which narrows the chemical potentials' range or fixes them.", "With the Fermi level at the valence-band top, the formation energy is 1.76 eV at a charge of +1. By these runs that charge is never stable, and in a larger cell the defect may not keep it.", "With the Fermi level less than 0.63 eV below the conduction-band bottom its energy is below zero, so it would form until it had pushed the Fermi level back.", "The chemical potentials rest on energies at 0 K in r²SCAN+rVV10, by our DFT code, of the elements, the host and any competing phases, each relaxed within its symmetry and searched for lower magnetic states in small cells. Those phases were picked from lists of known and predicted crystals by earlier calculations and learned potentials' estimates, so one may have been missed. Unmeasured cells that seem to be only the host with a little of the guest weren't counted.", "The potentials depend on a compound of which our lists have no measured structure. If it isn't really so stable, the defect would usually cost less."], "on HSE06": ["Our DFT code then relaxed the perfect cell and three of the defect's structures in HSE06, on the same lattice but without dispersion forces. The perfect cell's atoms moved by up to 0.02 Å, which gained 0.02 eV, and the defect's structures were given the same moves beforehand. The valence-band top and the gap of 1.64 eV are HSE06's by our DFT code for the crystal's own cell, whose atoms were relaxed likewise, but on a k-mesh and with its symmetry kept. That widened the gap by 0.02 eV.", "At each structure's end our DFT code searched for a lower electronic state, with the net spin free. The atoms were held in that search, so it can miss a state that is lower only once they have moved. For the states that count it found none more than 0.03 eV lower.", "With r²SCAN+rVV10, VASP also relaxed the states that are stable or nearly so in a larger supercell, of 144 atoms whose images lie 15.3 Å apart, and corrected them likewise. That changed their energies by +0.01 eV at −1. In that cell they and the perfect crystal were last relaxed with four k-points in place of one, which by itself changed their energies by up to 0.02 eV. HSE06 wasn't run in that cell, and its energies at those charges are given the same changes. Any other charge takes the change of the nearest one that was repeated.", "As the Fermi level rises through the gap, the defect's charge goes from 0 to −1. (0/−1) is shallow: no deeper state of its hole was found, and a hydrogen-like model with a calculated band mass of 1.1 free-electron masses binds it by roughly 0.043 eV. No positive state was found to be stable in the gap (though the crossing (+1/−1) lies only 0.31 eV inside the valence band).", "Counting from the valence-band top, the study from r²SCAN+rVV10's energies, in HSE06's gap of 1.62 eV on r²SCAN's structure, has (0/−1) shallow, about 0.043 eV from the valence-band top by a hydrogen-like model.", "At a charge of −1, it has 3 S at 2.41 Å, where Ge had 3 S at 2.43 Å, and lies 0.3 Å off the site.", "At a charge of +1 it can rearrange, but the best such structure that was found misses being stable by 0.66 eV where it comes nearest: it has 3 S at 2.37 to 2.45 Å, where Ge had 3 S at 2.43 Å (of which 1 S is now 3.15 Å away), and lies 1.0 Å off the site, and one S atom has moved 0.8 Å off its site, and two S have formed a bond of 2.13 Å.", "In HSE06 some of the charge is in a band at a charge of 0, so that state is left out.", "The defect's own relaxation in HSE06 gained 0.03 eV at +1 and 0.01 eV at −1.", "These further numbers aren't settled. A state at a charge of 0 isn't counted, since some of the charge is in a band. If it is counted, then by HSE06's own states, at +1, 0 and −1, (0/−1) lies 0.01 eV above the valence-band top. The energy of so spread a hole depends on the cell. At its one k-point, the perfect crystal's highest filled level lies 0.21 eV below the valence-band top, and the hole gains up to 0.09 eV by exchange with itself.", "A shallow level's depth isn't the hybrid's own, since the model takes the mass and permittivity that the study in r²SCAN used."], "on DD-RSH-CAM": ["Our DFT code then relaxed the perfect cell and three of the defect's structures in DD-RSH-CAM, on the same lattice but without dispersion forces. The perfect cell's atoms moved by up to 0.01 Å, which gained 0.01 eV, and the defect's structures were given the same moves beforehand. The valence-band top and the gap of 1.57 eV are DD-RSH-CAM's by our DFT code for the crystal's own cell, whose atoms were relaxed likewise, but on a k-mesh and with its symmetry kept. That widened the gap by 0.01 eV. DD-RSH-CAM's share of exact exchange falls from 100% at short range to 9% at long range, which is the inverse of the crystal's electronic permittivity, and is half way between at 0.4 Å.", "At each structure's end our DFT code searched for a lower electronic state, with the net spin free. The atoms were held in that search, so it can miss a state that is lower only once they have moved. For the states that count it found none more than 0.03 eV lower.", "With r²SCAN+rVV10, VASP also relaxed the states that are stable or nearly so in a larger supercell, of 144 atoms whose images lie 15.3 Å apart, and corrected them likewise. That changed their energies by +0.01 eV at −1. In that cell they and the perfect crystal were last relaxed with four k-points in place of one, which by itself changed their energies by up to 0.02 eV. DD-RSH-CAM wasn't run in that cell, and its energies at those charges are given the same changes. Any other charge takes the change of the nearest one that was repeated.", "As the Fermi level rises through the gap, the defect's charge goes from 0 to −1. (0/−1) is shallow: no deeper state of its hole was found, and a hydrogen-like model with a calculated band mass of 1.1 free-electron masses binds it by roughly 0.043 eV. No positive state was found to be stable in the gap (though the crossing (+1/−1) lies only 0.30 eV inside the valence band).", "Counting from the valence-band top, the study from r²SCAN+rVV10's energies, in HSE06's gap of 1.6 eV, has (0/−1) shallow, about 0.043 eV from the valence-band top by a hydrogen-like model.", "At a charge of −1, it has 3 S at 2.40 Å, where Ge had 3 S at 2.44 Å, and lies 0.3 Å off the site.", "At a charge of +1 it can rearrange, but the best such structure that was found misses being stable by 0.65 eV where it comes nearest: it has 3 S at 2.37 to 2.45 Å, where Ge had 3 S at 2.44 Å (of which 1 S is now 3.15 Å away), and lies 1.0 Å off the site, and one S atom has moved 0.8 Å off its site, and two S have formed a bond of 2.13 Å.", "In DD-RSH-CAM some of the charge is in a band at a charge of 0, so that state is left out.", "The defect's own relaxation in DD-RSH-CAM gained 0.03 eV at +1 and 0.01 eV at −1.", "These further numbers aren't settled. A state at a charge of 0 isn't counted, since some of the charge is in a band. If it is counted, then by DD-RSH-CAM's own states, at +1, 0 and −1, (0/−1) lies 0.07 eV above the valence-band top. The energy of so spread a hole depends on the cell. At its one k-point, the perfect crystal's highest filled level lies 0.20 eV below the valence-band top, and the hole gains up to 0.15 eV by exchange with itself.", "A shallow level's depth isn't the hybrid's own, since the model takes the mass and permittivity that the study in r²SCAN used."]}, "run_times": ["HSE06 single point, with a search for lower states, in our DFT code (64 atoms): 220 s on 8 vCPUs (AMD EPYC).", "HSE06 relaxation, with a search for lower states, in our DFT code, 4 runs (64 atoms): 178 to 693 s each on 8 vCPUs (AMD EPYC, Intel Xeon).", "HSE06 band edges of the host in our DFT code, 2 runs (16 atoms): 18 to 26 s each on 16 vCPUs (AMD EPYC).", "HSE06 relaxation of the host's own cell in our DFT code (16 atoms): 64 s on 8 vCPUs (Intel Xeon).", "DD-RSH-CAM single point, with a search for lower states, in our DFT code (64 atoms): 381 s on 8 vCPUs (Intel Xeon).", "DD-RSH-CAM relaxation, with a search for lower states, in our DFT code, 4 runs (64 atoms): 207 to 868 s each on 8 vCPUs (AMD EPYC, Intel Xeon).", "DD-RSH-CAM band edges of the host in our DFT code, 2 runs (16 atoms): 22 to 32 s each on 16 vCPUs (AMD EPYC).", "DD-RSH-CAM relaxation of the host's own cell in our DFT code (16 atoms): 215 s on 8 vCPUs (Intel Xeon).", "HSE06 single point of a reference in our DFT code, 2 runs (1 to 2 atoms): 7 to 16 s each on 8 vCPUs (AMD EPYC).", "r²SCAN+rVV10 single point, with a search for lower states, in our DFT code, 2 runs (64 atoms): 78 to 129 s each on 8 vCPUs (Intel Xeon).", "r²SCAN+rVV10 single point of a reference in our DFT code, 2 runs (1 to 2 atoms): 3 to 7 s each on 8 vCPUs (AMD EPYC, Intel Xeon)."]}